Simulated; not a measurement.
{"formula": "Ba2Pd3AuGa4", "space_group": "P-4m2", "property": "Bader charges", "method": {"name": "r²SCAN, with Bader's analysis of the density", "program": "our DFT code", "known_error": "In our tests on over 100 crystals, our DFT code's and VASP's mean charges of an element differed by 0.01 e in the median, and by about 0.3 e at most, in perchlorates, where our DFT code's match a calculation with all the electrons."}, "notes": ["Sites are numbered by element in the order of the structure's list, and are given only where an element's atoms differ by 0.05 e or more.", "A Bader charge is not an oxidation state: in a salt it's usually smaller, and in an alloy it also counts how the atoms share the space.", "Our own script averages the atoms' charges, and gives any maximum of the density on a bond between two like atoms of a non-metal or metalloid to those atoms.", "Electrons between the atoms, as in an electride, count as an atom's unless the density has a maximum there.", "The values leave out spin–orbit coupling."], "structure": {"cell": {"a": 4.574, "c": 10.358}, "sites": [["Ba", "2g", 0, 0.5, 0.2489], ["Pd", "1a", 0, 0, 0], ["Pd", "2g", 0, 0.5, 0.6218], ["Au", "1b", 0.5, 0.5, 0], ["Ga", "1c", 0.5, 0.5, 0.5], ["Ga", "1d", 0, 0, 0.5], ["Ga", "2g", 0, 0.5, 0.8796]], "relaxed_in": "r²SCAN", "starting_structure": "a calculated one from the Alexandria database"}, "values": {"mean_charges_e": {"Ba": 1.27, "Pd": -0.84, "Au": -0.9, "Ga": 0.22}, "charges_of_unlike_sites_e": {"Pd1": -0.66, "Pd2": -0.93, "Ga1": 0.19, "Ga2": 0.19, "Ga3": 0.25}, "mean_basin_volumes_Å3": {"Ba": 25.1, "Pd": 23.7, "Au": 24.9, "Ga": 17.7}}, "ground_state": {"method": "r²SCAN", "program": "our DFT code", "energy_above_hull_meV_per_atom": 56, "magnetic_order": "none"}, "run_times": {"this_property": ["Our DFT code, r²SCAN single point with Bader charges (10 atoms, 384 k-points): 40 s on 4 vCPUs (AMD EPYC)."]}}